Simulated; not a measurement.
{"formula": "BaPdCl5", "space_group": "Immm", "property": "relaxed structure and formation energy", "method": {"name": "r²SCAN+rVV10", "program": "dft", "known_error": "On layered crystals in our tests, it missed measured formation enthalpies by 0.08 eV per atom and volumes by 1.9% on average. Its competing phases and elements may have used any of our builds. Put on one zero, their energies agreed within 0.13 meV per atom in nine of ten, but about one magnetic run in fifty ended in another state."}, "notes": ["A learned potential took the relaxation's first steps, and DFT finished it. No distortion of lower symmetry was looked for, except any that an order of spins or orbitals brings, so the crystal may be unstable against one.", "The hull is built from a list of measured and predicted phases of these elements, in the same method. Most of those were relaxed by a learned potential and then loosely by DFT, which in a few left the potential's cell as it was.", "In our tests the cohesive energies of 22 transition metals missed by 0.4 eV per atom on average, and a compound carries its elements' errors in proportion.", "A label such as Cl1 counts that element's sites, in the structure's order.", "The formation energy is relative to bcc Ba, fcc Pd (ferromagnetic in r²SCAN+rVV10, unlike the real metal; the moments lower that metal by about 10 meV per Pd atom) and Cl₂ molecules.", "Our list of phases has no other structure of this formula, so none was compared.", "Its gap is called direct or indirect in the zone of the magnetic cell, which is twice as large as the crystal's primitive cell and folds its bands.", "r²SCAN+rVV10 can choose the wrong magnetic order, or give one to a crystal that really has none."], "caution": "Some of these results are doubtful; see the notes after them.", "values": {"formation_energy_eV_per_atom": -1.665, "energy_above_hull_meV_per_atom": 17, "cohesive_energy_eV_per_atom": 3.56, "band_gap_eV": 0.3, "gap_is_direct": false, "least_direct_gap_eV": 0.35, "density_g_per_cm3": 3.87, "volume_Å3_per_atom": 25.78, "magnetic_order": "antiferromagnetic", "kind_of_order_is_decided_in_this_method": true, "net_moment_μB_per_formula_unit": 0.0, "dimensions_of_bonding": 2, "is_polar": false, "nearest_neighbours_Å": {"Pd–Cl": 2.32, "Ba–Cl": 3.3}, "neighbours": {"Ba": "10 Cl (2 at 3.30 and 8 at 3.37 Å)", "Pd": "6 Cl (4 at 2.32 and 2 at 2.49 Å) [PdCl₆ octahedron, angles 87 to 93°]", "Cl1": "2 Pd at 2.49 Å (180° apart) and 2 Ba at 3.30 Å", "Cl2": "1 Pd at 2.32 Å and 2 Ba at 3.37 Å"}, "lowest_mixture_of_other_formulas": [{"formula": "BaPdCl6", "space_group": "C2/c", "share_of_atoms": 0.571, "formation_energy_eV_per_atom": -1.541, "structure_is_by_analogy": true}, {"formula": "BaCl2", "space_group": "Pnma", "share_of_atoms": 0.214, "formation_energy_eV_per_atom": -3.03, "structure_is_from": "the Materials Project"}, {"formula": "PdCl2", "space_group": "P2_1/c", "share_of_atoms": 0.214, "formation_energy_eV_per_atom": -0.712, "structure_is_from": "the Materials Project"}], "energy_above_that_mixture_meV_per_atom": 17}, "structure": {"cell": {"a": 4.976, "b": 6.604, "c": 10.983}, "sites": [["Ba", "2a", 0, 0, 0], ["Pd", "2c", 0.5, 0.5, 0], ["Cl", "2d", 0.5, 0, 0.5], ["Cl", "8l", 0, 0.255, 0.3549]], "relaxed_in": "r²SCAN+rVV10", "before_relaxation": {"source": "a calculated one from the Open Quantum Materials Database", "space_group": "Immm", "cell": {"a": 4.97, "b": 6.676, "c": 11.937}, "sites": [["Ba", "2a", 0, 0, 0], ["Pd", "2c", 0.5, 0.5, 0], ["Cl", "2d", 0.5, 0, 0.5], ["Cl", "8l", 0, 0.2544, 0.3645]]}}, "notes_on_the_results": {"notes": ["Through its 10 Cl, Ba shares faces with 2 Ba and 4 Pd, and corners with 2 Ba. Through its 6 Cl, Pd shares faces with 4 Ba, and corners with 2 Pd (Pd–Cl–Pd 180°).", "The strongest bonds, judged by their lengths, form layers, and the shortest contact between those is Cl–Cl at 3.39 Å.", "In r²SCAN+rVV10, a gap as narrow as this crystal's is often half the real one, or less."]}, "run_times": {"relaxation_and_ground_state": ["The learned potential PET-MAD, first guess at the structure, which DFT may not use (7 atoms): 15 s on 4 vCPUs (AMD EPYC).", "r²SCAN+rVV10 single point, 11 runs (7 atoms): from 7 s (192 k-points, light settings) to 28 s (135 k-points, spin-polarised, light settings) on 4 vCPUs (Intel Xeon), summing to 3.3 min.", "r²SCAN+rVV10 single point, 7 runs (14 atoms, spin-polarised, light settings): from 10 s (80 k-points) to 22 s (120 k-points) on 16 vCPUs (Intel Xeon), summing to 1.8 min.", "r²SCAN+rVV10 relaxation, 6 runs: from 7 s (14 atoms, 63 k-points, 2 steps) to 44 s (14 atoms, 288 k-points, spin-polarised, 3 steps) on 16 vCPUs (Intel Xeon), summing to 2.0 min.", "r²SCAN+rVV10 single point with band energies, 2 runs (14 atoms, 288 k-points, spin-polarised): 31 s (bands at 40 k-points) and 56 s (bands at 137 k-points) on 16 vCPUs (Intel Xeon).", "Together these used 98 vCPU-minutes."]}}